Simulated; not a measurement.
{"formula": "Cr2MnGeN", "space_group": "Pmm2", "property": "magnetic moments under pressure", "method": {"name": "r²SCAN, from cells of slightly less and more volume with the shape and atoms relaxed, at 0 K", "program": "dft", "known_error": "In our tests of r²SCAN on three strongly magnetic metals, the net moment's fall with pressure was within 12% of the measured one in two of them, but three times too small in YFe₂, and in 29 crystals whose d ln m/d ln V was 1 or more, another meta-GGA found no magnetic order in half, and typically differed by a factor of two in the rest."}, "notes": ["r²SCAN can give V, Cr or Mn moments that are too large, or that the real metal lacks, and may then make it far too soft. In one test, on ten metals in which a third or more of the atoms were of those elements and had at least 1 μB, three bulk moduli were 24 to 43% below the measured ones, and the rest within 18%.", "The remaining notes are on the crystal's structure and ground state.", "r²SCAN can give a metal moments that are too large, or that the real one lacks, and can choose the wrong order.", "r²SCAN's large moments on Cr made several metals' volumes over 5% too large in our tests.", "r²SCAN puts the magnetic metals Cr, Fe and Co too low in energy beside many of their compounds, so this crystal's energy above the hull may be too high."], "structure": {"cell": {"a": 3.95, "b": 4.034, "c": 4.008}, "sites": [["Cr", "1a", 0, 0, 0], ["Cr", "1b", 0, 0.5, 0.4523], ["Mn", "1c", 0.5, 0, 0.5453], ["Ge", "1d", 0.5, 0.5, 0.0036], ["N", "1a", 0, 0, 0.5016]], "relaxed_in": "r²SCAN", "starting_structure": "a calculated one from the Alexandria database"}, "values": {"log_moment_slope_with_log_volume": 1.0, "hydrostatic_bulk_modulus_GPa": 110}, "ground_state": {"method": "r²SCAN", "program": "dft", "energy_above_hull_meV_per_atom": 79, "magnetic_order": "antiferromagnetic"}, "notes_on_the_results": {"notes": ["With 2% less and more volume (steps of 0.02 in ln V), and the shape and atoms relaxed, in the same magnetic order, the pressure changes by +2.27 and −2.13 GPa, which is a bulk modulus of 110 GPa. Each 1% of volume changes a by 0.37%, b by 0.31% and c by 0.32%.", "The integral of the spin density's size, which is 2.07 μB per atom, changes by −2.07% when squeezed and by +1.94% when stretched, so d ln m/d ln V is 1.00.", "The remaining notes are on the crystal's structure and ground state.", "The crystal's relaxation began in space group P4/mmm with 5 atoms in the primitive cell, and didn't keep that symmetry."]}, "run_times": {"this_property": ["r²SCAN relaxation in a fixed cell, 6 runs (10 atoms, 700 k-points, spin-polarised): from 13 s (2 steps) to 84 s (5 steps) on 16 vCPUs, summing to 5.0 min."]}}